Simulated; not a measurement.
{"formula": "Ta2PdPt6", "space_group": "C2/m", "property": "relaxed structure and formation energy", "method": {"name": "r²SCAN", "program": "our DFT code", "known_error": "On alloys and other crystals with few anions or none in our tests, it missed measured formation enthalpies by 0.05 eV per atom and volumes by 1.5% on average. Its competing phases and elements may have used any of our builds. Put on one zero, their energies agreed within 0.13 meV per atom in nine of ten, but about one magnetic run in fifty ended in another state."}, "notes": ["A learned potential took the relaxation's first steps, and DFT finished it. No distortion of lower symmetry was looked for, except any that an order of spins or orbitals brings, so the crystal may be unstable against one.", "The values with spin–orbit coupling rest on a further run, with no atom moved. All the others leave it out. In our tests on six compounds, our DFT code and VASP differed by 0.01 eV per atom on average in the coupling's effect on the formation energy.", "The hull is built from a list of measured and predicted phases of these elements, in the same method. Most of those were relaxed by a learned potential and then loosely by DFT, which in a few left the potential's cell as it was.", "In our tests the cohesive energies of 22 transition metals missed by 0.4 eV per atom on average, and a compound carries its elements' errors in proportion.", "The states at the Fermi level are averaged over about 0.1 eV.", "A label such as Pt1 counts that element's sites, in the structure's order.", "The formation energy is relative to bcc Ta, fcc Pd (ferromagnetic in r²SCAN, unlike the real metal; the moments lower that metal by about 10 meV per Pd atom) and fcc Pt.", "Our list of phases has no other structure of this formula, so none was compared."], "values": {"formation_energy_eV_per_atom": -0.624, "energy_above_hull_meV_per_atom": 70, "cohesive_energy_eV_per_atom": 6.63, "band_gap_eV": 0.0, "states_at_fermi_level_per_eV_per_atom": 0.47, "unenhanced_sommerfeld_coefficient_mJ_per_K2_per_mol_of_atoms": 1.1, "density_g_per_cm3": 19.4, "volume_Å3_per_atom": 15.59, "magnetic_order": "none", "formation_energy_with_spin_orbit_eV_per_atom": -0.608, "band_gap_with_spin_orbit_eV": 0.0, "states_at_fermi_level_with_spin_orbit_per_eV_per_atom": 0.48, "dimensions_of_bonding": 3, "is_polar": false, "nearest_neighbours_Å": {"Pt–Pt": 2.66, "Ta–Pt": 2.71, "Pd–Pt": 2.76}, "neighbours": {"Ta": "9 Pt at 2.71 to 2.84 Å, 2 Pd at 2.76 Å and 1 Ta at 3.01 Å [cuboctahedron]", "Pd": "8 Pt (4 at 2.76, 2 at 2.77 and 2 at 2.81 Å) and 4 Ta at 2.76 Å [cuboctahedron]", "Pt1": "7 Pt at 2.66 to 2.92 Å, 4 Ta (2 at 2.77 and 2 at 2.82 Å) and 1 Pd at 2.77 Å [cuboctahedron]", "Pt2": "3 Ta (2 at 2.71 and 1 at 2.82 Å), 8 Pt at 2.76 to 2.93 Å and 1 Pd at 2.81 Å [cuboctahedron]", "Pt3": "2 Ta at 2.71 and 2.84 Å, 2 Pd at 2.76 Å and 8 Pt at 2.79 to 2.93 Å [cuboctahedron]"}, "shortest_distances_of_other_pairs_Å": {"Pd–Pd": 3.89}, "lowest_mixture_of_other_formulas": [{"formula": "TaPt3", "space_group": "P2_1/m", "share_of_atoms": 0.741, "formation_energy_eV_per_atom": -0.769, "structure_is_from": "the Materials Project"}, {"formula": "Ta2Pd5Pt5", "space_group": "C2/m", "share_of_atoms": 0.148, "formation_energy_eV_per_atom": -0.537, "structure_is_from": "Alexandria"}, {"formula": "TaPd4Pt4", "space_group": "I4/mmm", "share_of_atoms": 0.111, "formation_energy_eV_per_atom": -0.403, "structure_is_by_analogy": true}], "energy_above_that_mixture_meV_per_atom": 70}, "structure": {"cell": {"a": 11.991, "b": 3.89, "c": 6.347, "beta": 108.58}, "sites": [["Ta", "4i", 0.4393, 0, 0.6739], ["Pd", "2a", 0, 0, 0], ["Pt", "4i", 0.1019, 0, 0.6644], ["Pt", "4i", 0.2193, 0, 0.3368], ["Pt", "4i", 0.3358, 0, 0.9955]], "relaxed_in": "r²SCAN", "before_relaxation": {"source": "a calculated one from the Alexandria database", "space_group": "C2/m", "cell": {"a": 12.08, "b": 3.919, "c": 6.387, "beta": 108.54}, "sites": [["Ta", "4i", 0.4394, 0, 0.6736], ["Pd", "2a", 0, 0, 0], ["Pt", "4i", 0.1021, 0, 0.6638], ["Pt", "4i", 0.2193, 0, 0.3368], ["Pt", "4i", 0.3357, 0, 0.9957]]}}, "notes_on_the_results": {"notes": ["No lower state came from starting with parallel spins."]}, "run_times": {"relaxation_and_ground_state": ["The learned potential PET-MAD, first guess at the structure, which DFT may not use (9 atoms): 10 s on 4 vCPUs (AMD EPYC).", "Our DFT code, r²SCAN single point, 4 runs (9 atoms): from 17 s (225 k-points, light settings) to 38 s (225 k-points, spin-polarised, light settings) on 4 vCPUs (Intel Xeon), summing to 1.8 min.", "Our DFT code, r²SCAN single point (9 atoms, 720 k-points): 18 s on 16 vCPUs (Intel Xeon).", "Our DFT code, r²SCAN relaxation (9 atoms, 270 k-points, 6 steps): 15 s on 16 vCPUs (Intel Xeon).", "Our DFT code, r²SCAN single point with band energies (9 atoms, 360 k-points, bands at 463 k-points): 36 s on 16 vCPUs (Intel Xeon).", "Our DFT code, r²SCAN single point with density of states (9 atoms, 128 k-points, 1,024-point k-mesh for the density of states): 15 s on 16 vCPUs (Intel Xeon).", "Our DFT code, r²SCAN+SOC single point with density of states (9 atoms, 128 k-points, 1,024-point k-mesh for the density of states): 64 s on 16 vCPUs (Intel Xeon).", "Together these used 47 vCPU-minutes."]}}